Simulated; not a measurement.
{"material": "Pnma Ni₂Si(001) on P4₂/mnm RuO₂(100)", "family": "joints between two conductors", "design": {"substrate": "RuO2", "film": "Ni2Si", "fit": 1}, "method": "One abrupt interface between two stoichiometric slabs in vacuum, at 0 K, with the film strained to the substrate. Indices are on the axes of each space group's standard setting. Each crystal was relaxed beforehand in r²SCAN+rVV10 in VASP. The learned potential PET-MAD ranked its faces and endings, and with D3 chose the arrangement, and but for magnetic metals and some other magnets set the film's thinning and inner displacements and each slab's far face, which DFT holds as they are. r²SCAN+rVV10 in our DFT code (PAW, 480 eV, dipole correction) relaxed up to 6 Å on each side of the interface, and the same atoms of each slab alone, for up to three pairs of endings. The values are those of the pair with the highest work of separation less the cost of its two cuts, which is the potential's less what the bare slabs gain in DFT.", "check_against_measurements": {"summary": "The works were compared with published values for 30 pairs. The 6 pairs of solid elements, whose values rest on estimated surface energies, were 0.27 J/m² off (root mean square), but the 24 of a metal on a carbide, nitride or boride, mostly measured as liquid drops and then raised by 28% (the median by which the solid metals' calculated surface energies exceed their liquids' measured surface tensions), were 1.3 J/m² too high on average, and their differences hardly beat predicting none (1.15 against 1.26 J/m²). The work functions of 41 faces, nearly all of elements, were 0.31 eV off, and 0.11 eV too low on average. Works between other compounds, and the distance, are unchecked. About a fifth of the library was added after this comparison: most of its magnets, ordered alloys and semimetals, every crystal of over 24 atoms, and those with Pr, Nd or a noble gas.", "properties": {"work of separation": {"bar": "missed, with an error in a change of 1.18 J/m², against a bar of 0.45 and 1.44 for predicting no change", "least_change_taken_as_resolved": "1.45 J/m²"}, "contact potential": {"bar": "missed, with an error in a change of 0.41 eV, against a bar of 0.30 and 0.82 for predicting no change", "least_change_taken_as_resolved": "0.45 eV"}}}, "warnings": ["Nothing tests how far the two crystals would react in time, or whether this interface could be grown. Other faces, endings or oxygen contents can give very different values."], "caution": "Some of these results are doubtful; see the notes after them.", "substrate": {"formula": "RuO2", "space_group": "P4_2/mnm", "lattice_lengths_A": [4.469, 4.469, 3.11], "face": "(100)", "cells_in_the_ending": 1, "outer_planes_before_relaxing": "O, Ru at 0.9 Å, O at 1.7 Å, O at 2.2 Å", "on_the_relaxed_bare_face": "each element's outermost atom lies at a depth of 0.0 Å for O and 0.9 Å for Ru", "bare_work_function_eV": 5.79}, "film": {"formula": "Ni2Si", "space_group": "Pnma", "lattice_lengths_A": [4.913, 3.698, 6.996], "face": "(001)", "cells_in_the_ending": 1, "outer_planes_before_relaxing": "Si, Ni at 0.4 Å, Ni at 1.2 Å, Si at 1.6 Å", "on_the_relaxed_bare_face": "each element's outermost atom lies at a depth of 0.0 Å for Si and 0.3 Å for Ni", "note": "The lattice lengths are the unstrained crystal's, and the bare levels the strained film's.", "bare_work_function_eV": 4.94}, "fit": "3 cells of Ni₂Si(001) on 4 of RuO₂(100), with [1-10] along [001], in 55.6 Å² and 144 atoms; the film is strained by +4.0% and −1.9% in the plane and −0.3% along its normal", "values": {"work_of_separation_J_per_m2": 2.94, "shortest_distance_across_A": 1.64, "contact_potential_eV": -0.85}, "standard_errors": {"work_of_separation_J_per_m2": 0.18, "contact_potential_eV": 0.21, "shortest_distance_across_A": 0.02}, "definitions": {"work_of_separation_J_per_m2": "The energy to part the interface into two relaxed slabs, with the film still strained.", "shortest_distance_across_A": "The shortest distance between an atom of the substrate and one of the film.", "contact_potential_eV": "The film's work function less the substrate's, on the bare faces that join.", "standard_errors": "Rough allowances for tied endings, a field in a slab, charge in r²SCAN's bands or a semimetal's gap on the k-mesh. They aren't statistical, and leave out the method's own error."}, "search": ["the learned potential PET-MAD, with D3's dispersion, relaxed 48 placings of 3 pairs of endings, and has a work of separation of 2.80 J/m² for this one", "RuO₂ ends, before relaxing and in one cell of its face, in O, Ru at 0.9 Å, O at 1.7 Å, O at 2.2 Å", "Ni₂Si ends, before relaxing and in one cell of its face, in Si, Ni at 0.4 Å, Ni at 1.2 Å, Si at 1.6 Å"], "other_endings": ["in the same DFT with Ni₂Si ending in Ni, Si at 0.4 Å, Ni at 1.0 Å, Ni at 1.6 Å, which ranks 0.23 J/m² behind: contact potential −1.27 eV and work of separation 2.70 J/m², with a bare work function of 4.51 eV for Ni₂Si and Si–O nearest across (its joined cell's furthest atom, of O, moved 0.92 Å; less sure, for the start of a reaction or of mixing)", "in the same DFT with Ni₂Si ending in Ni, Si at 0.6 Å, Ni at 1.0 Å, Ni at 1.9 Å, which ranks 0.24 J/m² behind: contact potential −0.99 eV and work of separation 2.59 J/m², with a bare work function of 4.80 eV for Ni₂Si and Si–O nearest across (its joined cell's furthest atom, of Ni, moved 0.62 Å)", "another pair of endings ties with the first, in this ranking or in the potential's alone, so its values could have come first"], "bonding": "shortest distance across 1.64 Å (Si–O, the film's atom first); contacts within 1.17 times their covalent radii and 0.7 Å of both atoms' shortest: Si–O 7.2 per nm² at 1.64–1.69 Å, Ni–O 9.0 per nm² at 1.96–2.14 Å, Ni–Ru 3.6 per nm² at 2.51–2.86 Å", "structure": {"cell_A": [[6.22, 0.0, 0.0], [0.0, 8.937, 0.0], [0.0, 0.0, 40.32]], "symbols": "O Ru O O Ru O O Ru O O Ru O O Ru O O Ru O O Ru O O Ru O O Ru O O Ru O O Ru O O Ru O O Ru O O Ru O O Ru O O Ru O O Ru O O Ru O O Ru O O Ru O O Ru O O Ru O O Ru O O Ru O Ni Ni Si Ni Ni Si Ni Ni Si Ni Ni Si Ni Ni Si Ni Ni Si Ni Ni Si Ni Ni Si Ni Ni Si Ni Ni Si Ni Ni Si Ni Ni Si Ni Ni Si Ni Ni Si Ni Ni Si Ni Ni Si Ni Ni Si Ni Ni Si Ni Ni Si Ni Ni Si Ni Ni Si Ni Ni Si Ni Ni Si Ni Ni Si", "substrate_atoms": 72, "positions_from_the_learned_potential_A": [[6.22, 1.59, 6.66], [1.55, 2.16, 7.59], [0.0, 3.13, 8.43], [1.56, 0.87, 8.96], [0.0, 0.01, 9.83], [1.56, 3.6, 10.7], [0.0, 1.37, 11.21], [1.56, 2.23, 12.07], [0.0, 3.1, 12.94], [1.56, 0.87, 13.44], [0.0, 0.0, 14.3], [1.55, 3.61, 15.17], [0.0, 1.37, 15.68], [1.55, 2.25, 16.55], [6.21, 3.11, 17.39], [1.52, 0.94, 18.03], [6.12, 0.01, 18.8], [1.76, 3.43, 19.84], [6.22, 6.06, 6.66], [1.55, 6.63, 7.59], [0.0, 7.6, 8.43], [1.56, 5.34, 8.96], [0.0, 4.47, 9.83], [1.56, 8.07, 10.7], [0.0, 5.84, 11.21], [1.56, 6.7, 12.07], [0.0, 7.57, 12.94], [1.56, 5.34, 13.44], [0.0, 4.48, 14.3], [1.56, 8.08, 15.18], [0.01, 5.85, 15.67], [1.55, 6.72, 16.58], [0.01, 7.6, 17.39], [1.49, 5.41, 18.06], [6.17, 4.44, 18.87], [1.6, 8.12, 19.78], [3.11, 1.59, 6.66], [4.66, 2.16, 7.59], [3.11, 3.13, 8.43], [4.67, 0.87, 8.96], [3.11, 0.01, 9.83], [4.67, 3.6, 10.7], [3.11, 1.37, 11.21], [4.67, 2.23, 12.07], [3.11, 3.1, 12.94], [4.67, 0.87, 13.44], [3.11, 0.01, 14.3], [4.67, 3.62, 15.15], [3.1, 1.37, 15.68], [4.67, 2.27, 16.52], [3.1, 3.14, 17.36], [4.64, 0.91, 17.91], [3.14, 0.03, 18.71], [4.6, 3.07, 19.72], [3.11, 6.06, 6.66], [4.66, 6.63, 7.59], [3.11, 7.6, 8.43], [4.67, 5.34, 8.96], [3.11, 4.47, 9.83], [4.67, 8.07, 10.7], [3.11, 5.84, 11.21], [4.67, 6.7, 12.07], [3.11, 7.57, 12.94], [4.67, 5.34, 13.44], [3.11, 4.48, 14.3], [4.66, 8.09, 15.17], [3.11, 5.84, 15.7], [4.69, 6.73, 16.53], [3.11, 7.56, 17.46], [4.71, 5.36, 17.9], [3.15, 4.56, 18.63], [4.87, 7.51, 19.89], [0.92, 7.11, 33.66], [3.02, 5.6, 33.11], [0.89, 4.89, 32.89], [3.21, 3.23, 32.33], [1.47, 6.7, 31.4], [3.79, 5.04, 31.07], [1.65, 4.34, 30.49], [3.72, 2.85, 29.82], [1.71, 6.54, 29.2], [3.55, 5.2, 28.83], [1.18, 4.7, 27.99], [3.03, 3.34, 27.62], [1.0, 7.05, 27.0], [3.07, 5.57, 26.35], [0.97, 4.82, 25.74], [3.25, 3.2, 25.36], [1.48, 6.67, 24.55], [3.8, 5.05, 24.13], [1.7, 4.33, 23.51], [3.84, 2.94, 22.85], [1.65, 6.58, 22.31], [3.5, 5.34, 21.85], [1.04, 4.81, 21.06], [3.3, 3.47, 20.7], [2.99, 1.15, 33.66], [5.09, 8.58, 33.11], [2.96, 7.87, 32.89], [5.28, 6.21, 32.33], [3.54, 0.74, 31.4], [5.87, 8.02, 31.07], [3.72, 7.32, 30.49], [5.79, 5.83, 29.82], [3.78, 0.58, 29.2], [5.62, 8.18, 28.83], [3.26, 7.68, 27.99], [5.11, 6.32, 27.62], [3.07, 1.09, 27.0], [5.14, 8.54, 26.35], [3.02, 7.84, 25.74], [5.34, 6.16, 25.37], [3.56, 0.74, 24.49], [5.85, 8.0, 24.15], [3.71, 7.29, 23.56], [5.78, 5.77, 22.84], [3.68, 0.72, 22.19], [5.47, 8.18, 21.97], [3.18, 7.74, 21.07], [5.26, 5.99, 20.53], [5.07, 4.13, 33.66], [0.95, 2.62, 33.11], [5.04, 1.91, 32.89], [1.13, 0.26, 32.33], [5.61, 3.72, 31.4], [1.72, 2.06, 31.07], [5.8, 1.36, 30.49], [1.65, 8.81, 29.82], [5.86, 3.56, 29.2], [1.48, 2.22, 28.83], [5.33, 1.72, 27.99], [0.96, 0.36, 27.62], [5.14, 4.07, 27.0], [1.0, 2.59, 26.35], [5.1, 1.85, 25.73], [1.16, 0.24, 25.37], [5.65, 3.7, 24.54], [1.69, 2.08, 24.14], [5.8, 1.33, 23.5], [1.67, 8.74, 22.96], [6.01, 3.44, 22.36], [1.67, 2.15, 21.87], [5.37, 1.68, 20.95], [0.94, 0.27, 20.92]], "relaxed_positions_A": [[6.22, 1.59, 6.66], [1.55, 2.16, 7.59], [0.0, 3.13, 8.43], [1.56, 0.87, 8.96], [0.0, 0.01, 9.83], [1.56, 3.6, 10.7], [0.0, 1.37, 11.21], [1.56, 2.23, 12.07], [0.0, 3.1, 12.94], [1.56, 0.87, 13.44], [0.01, 0.0, 14.31], [1.57, 3.62, 15.18], [0.02, 1.4, 15.65], [1.57, 2.27, 16.56], [6.18, 3.13, 17.36], [1.54, 0.93, 17.94], [6.2, -0.03, 18.72], [1.59, 3.48, 19.63], [6.22, 6.06, 6.66], [1.55, 6.63, 7.59], [0.0, 7.6, 8.43], [1.56, 5.34, 8.96], [0.0, 4.47, 9.83], [1.56, 8.07, 10.7], [0.0, 5.84, 11.21], [1.56, 6.7, 12.07], [0.0, 7.57, 12.94], [1.56, 5.34, 13.44], [0.01, 4.47, 14.29], [1.56, 8.06, 15.19], [0.02, 5.83, 15.68], [1.59, 6.69, 16.56], [0.05, 7.52, 17.41], [1.6, 5.41, 18.02], [6.21, 4.48, 18.72], [1.74, 8.17, 19.85], [3.11, 1.59, 6.66], [4.66, 2.16, 7.59], [3.11, 3.13, 8.43], [4.67, 0.87, 8.96], [3.11, 0.01, 9.83], [4.67, 3.6, 10.7], [3.11, 1.37, 11.21], [4.67, 2.23, 12.07], [3.11, 3.1, 12.94], [4.67, 0.87, 13.44], [3.11, 0.0, 14.31], [4.67, 3.63, 15.15], [3.11, 1.39, 15.67], [4.67, 2.29, 16.51], [3.17, 3.16, 17.43], [4.73, 0.85, 17.8], [3.21, 0.07, 18.62], [3.53, 1.56, 19.95], [3.11, 6.06, 6.66], [4.66, 6.63, 7.59], [3.11, 7.6, 8.43], [4.67, 5.34, 8.96], [3.11, 4.47, 9.83], [4.67, 8.07, 10.7], [3.11, 5.84, 11.21], [4.67, 6.7, 12.07], [3.11, 7.57, 12.94], [4.67, 5.34, 13.44], [3.11, 4.47, 14.29], [4.67, 8.09, 15.18], [3.13, 5.83, 15.66], [4.69, 6.71, 16.52], [3.13, 7.57, 17.41], [4.71, 5.39, 17.89], [3.24, 4.54, 18.88], [4.87, 7.28, 20.01], [0.67, 6.8, 33.72], [2.78, 5.3, 33.17], [0.64, 4.59, 32.95], [2.96, 2.93, 32.39], [1.22, 6.4, 31.47], [3.55, 4.74, 31.14], [1.4, 4.03, 30.55], [3.48, 2.54, 29.88], [1.46, 6.24, 29.27], [3.3, 4.9, 28.9], [0.94, 4.39, 28.05], [2.79, 3.03, 27.69], [0.75, 6.75, 27.06], [2.82, 5.26, 26.41], [0.7, 4.53, 25.8], [3.02, 2.93, 25.43], [1.25, 6.36, 24.59], [3.59, 4.69, 24.08], [1.45, 4.04, 23.6], [3.45, 2.45, 22.92], [1.53, 6.19, 22.36], [3.34, 4.73, 21.74], [0.77, 4.5, 21.1], [2.69, 2.77, 20.68], [2.75, 0.84, 33.72], [4.85, 8.28, 33.17], [2.72, 7.57, 32.95], [5.03, 5.91, 32.39], [3.3, 0.44, 31.47], [5.62, 7.72, 31.14], [3.48, 7.01, 30.55], [5.55, 5.52, 29.88], [3.54, 0.28, 29.27], [5.38, 7.87, 28.9], [3.01, 7.37, 28.05], [4.86, 6.01, 27.69], [2.82, 0.79, 27.06], [4.9, 8.24, 26.41], [2.78, 7.51, 25.81], [5.07, 5.85, 25.41], [3.32, 0.42, 24.62], [5.65, 7.68, 24.17], [3.52, 6.94, 23.64], [5.57, 5.49, 22.86], [3.65, 0.15, 22.43], [5.45, 7.8, 21.92], [3.05, 7.24, 21.14], [4.97, 5.65, 20.43], [4.82, 3.82, 33.72], [0.7, 2.32, 33.17], [4.79, 1.61, 32.95], [0.89, -0.05, 32.39], [5.37, 3.42, 31.47], [1.47, 1.76, 31.14], [5.55, 1.05, 30.55], [1.4, 8.5, 29.88], [5.61, 3.26, 29.27], [1.23, 1.92, 28.9], [5.08, 1.41, 28.05], [0.71, 0.06, 27.69], [4.9, 3.77, 27.06], [0.75, 2.28, 26.41], [4.84, 1.58, 25.82], [0.93, -0.1, 25.45], [5.42, 3.38, 24.54], [1.48, 1.76, 24.27], [5.57, 1.0, 23.67], [1.5, 8.45, 23.0], [5.46, 3.27, 22.25], [1.11, 1.99, 22.09], [5.1, 1.33, 21.1], [0.85, 0.13, 20.95]], "largest_force_eV_per_A": 0.035}, "notes_on_the_results": {"warnings": ["The joined cell has rearranged, moving an atom of O in RuO₂ by 2.4 Å, and another search could end elsewhere.", "The crystals have begun to react or mix, and the values include that. These atoms have lost at least half of their shortest bonds to their own crystal, and are bonded to the other: 2 O of RuO₂ (from Ru to Si)."]}, "run_times": ["structure search with the learned potential PET-MAD and D3 (144 atoms): 473 s on 16 vCPUs (AMD EPYC).", "r²SCAN+rVV10 relaxation of a slab in our DFT code, 7 runs (72 to 144 atoms): 93 to 986 s each on 16 vCPUs (AMD EPYC).", "r²SCAN+rVV10 single point of a slab in our DFT code, 7 runs (72 to 144 atoms): 83 to 382 s each on 16 vCPUs (AMD EPYC)."]}